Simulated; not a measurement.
{"formula": "Nb4Ru7Ge6", "space_group": "Im-3m", "property": "relaxed structure and formation energy", "method": {"name": "r²SCAN", "program": "dft", "known_error": "On alloys and other crystals with few anions or none in our tests, it missed measured formation enthalpies by 0.05 eV per atom and volumes by 1.5% on average. Its competing phases and elements may have used any of our builds. Put on one zero, their energies agreed within 0.13 meV per atom in nine of ten, but about one magnetic run in fifty ended in another state."}, "notes": ["A learned potential took the relaxation's first steps, and DFT finished it. No distortion of lower symmetry was looked for, except any that an order of spins or orbitals brings, so the crystal may be unstable against one.", "The hull is built from a list of measured and predicted phases of these elements, in the same method. Most of those were relaxed by a learned potential and then loosely by DFT, which in a few left the potential's cell as it was.", "In our tests the cohesive energies of 22 transition metals missed by 0.4 eV per atom on average, and a compound carries its elements' errors in proportion.", "The states at the Fermi level are averaged over about 0.1 eV.", "A label such as Ru1 counts that element's sites, in the structure's order.", "The formation energy is relative to bcc Nb, hcp Ru and diamond Ge.", "Our list of phases has no other structure of this formula, so none was compared."], "values": {"formation_energy_eV_per_atom": -0.332, "energy_above_hull_meV_per_atom": 106, "cohesive_energy_eV_per_atom": 5.81, "band_gap_eV": 0.0, "states_at_fermi_level_per_eV_per_atom": 0.59, "unenhanced_sommerfeld_coefficient_mJ_per_K2_per_mol_of_atoms": 1.4, "density_g_per_cm3": 9.8, "volume_Å3_per_atom": 15.11, "magnetic_order": "none", "dimensions_of_bonding": 3, "is_polar": false, "nearest_neighbours_Å": {"Ru–Ge": 2.47, "Nb–Ru": 2.83}, "neighbours": {"Nb": "6 Ru at 2.83 Å and 6 Ge at 2.87 Å [distorted cuboctahedron]", "Ru1": "6 Ge at 2.47 Å [octahedron]", "Ru2": "4 Ge at 2.52 Å, 4 Ru at 2.83 Å and 4 Nb at 2.83 Å [cuboctahedron]", "Ge": "5 Ru (1 at 2.47 and 4 at 2.52 Å) and 4 Nb at 2.87 Å"}, "shortest_distances_of_other_pairs_Å": {"Ge–Ge": 3.07}, "lowest_mixture_of_other_formulas": [{"formula": "Nb2Ru3Ge2", "space_group": "R3m", "share_of_atoms": 0.686, "formation_energy_eV_per_atom": -0.464, "structure_is_from": "OQMD"}, {"formula": "Ru2Ge3", "space_group": "Pbcn", "share_of_atoms": 0.196, "formation_energy_eV_per_atom": -0.326, "structure_is_from": "the Materials Project"}, {"formula": "NbRuGe", "space_group": "Ima2", "share_of_atoms": 0.118, "formation_energy_eV_per_atom": -0.472, "structure_is_by_analogy": true}], "energy_above_that_mixture_meV_per_atom": 106}, "structure": {"cell": {"a": 8.008}, "sites": [["Nb", "8c", 0.25, 0.25, 0.25], ["Ru", "2a", 0, 0, 0], ["Ru", "12d", 0.25, 0, 0.5], ["Ge", "12e", 0.3083, 0, 0]], "relaxed_in": "r²SCAN", "before_relaxation": {"source": "a calculated one from the Alexandria database", "space_group": "Im-3m", "cell": {"a": 8.073}, "sites": [["Nb", "8c", 0.25, 0.25, 0.25], ["Ru", "2a", 0, 0, 0], ["Ru", "12d", 0.25, 0, 0.5], ["Ge", "12e", 0.3075, 0, 0]]}}, "notes_on_the_results": {"notes": ["No lower state came from starting with parallel or opposed spins."]}, "run_times": {"relaxation_and_ground_state": ["The learned potential PET-MAD, first guess at the structure, which DFT may not use (17 atoms): 17 s on 4 vCPUs (AMD EPYC).", "r²SCAN single point, 9 runs (17 atoms): from 5 s (5×5×5 k-mesh, light settings) to 14 s (5×5×5 k-mesh, spin-polarised, light settings) on 4 vCPUs (AMD EPYC), summing to 74 s.", "r²SCAN single point, 3 runs (34 atoms, 108 k-points, spin-polarised, light settings): 17 to 40 s each on 16 vCPUs, summing to 80 s.", "r²SCAN relaxation (17 atoms, 6×6×6 k-mesh, 4 steps): 6 s on 16 vCPUs (Intel Xeon).", "r²SCAN single point with band energies (17 atoms, 6×6×6 k-mesh, bands at 50 k-points): 5 s on 16 vCPUs (AMD EPYC).", "Together these used 30 vCPU-minutes."]}}